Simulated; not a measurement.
{"formula": "K4PdP2S8", "space_group": "P-1", "property": "large polarons", "method": {"name": "r²SCAN+rVV10, by Fröhlich's model and Feynman's solution of it, from the band masses, the Born charges and the vibrations at Γ, with the response to a field in r²SCAN", "program": "dft", "known_error": "In our tests on six simple semiconductors and halides, the electrons' coupling lay within 20% of the value that follows from measurements in five (listed by Devreese, arXiv:cond-mat/0004497) and was half of it in CuCl (whose measured phonon we took from memory), and holes, edges of d or f bands and compounds of Pb, Bi or Po weren't tested."}, "notes": ["Masses are in electron masses, at the polar phonons' energy from each band edge, and α is the Fröhlich coupling. The model leaves out short-range forces, which can trap a carrier whatever its α.", "Here k is in the reciprocal vectors of the cell that is given.", "The remaining notes are on the crystal's structure and ground state.", "The gap in r²SCAN+rVV10 is typically 20 to 30% too narrow, by our tests."], "caution": "Some of these results are doubtful; see the notes after them.", "structure": {"cell": {"a": 6.335, "b": 6.812, "c": 8.939, "alpha": 88.46, "beta": 81.84, "gamma": 84.4}, "sites": [["K", "2i", 0.2486, 0.7848, 0.5289], ["K", "2i", 0.2962, 0.3341, 0.1409], ["Pd", "1a", 0, 0, 0], ["P", "2i", 0.1728, 0.2719, 0.7371], ["S", "2i", 0.1369, 0.8074, 0.1923], ["S", "2i", 0.2177, 0.533, 0.8214], ["S", "2i", 0.2446, 0.2629, 0.5098], ["S", "2i", 0.3289, 0.041, 0.8492]], "relaxed_in": "r²SCAN+rVV10", "starting_structure": "a calculated one from the Materials Project"}, "values": {"electron_frohlich_coupling": 4.83, "electron_polaron_binding_meV": 119, "electron_polaron_mass_m_e": null, "hole_frohlich_coupling": null, "hole_polaron_binding_meV": null, "hole_polaron_mass_m_e": null, "mean_longitudinal_polar_phonon_meV": 22}, "ground_state": {"method": "r²SCAN+rVV10", "program": "dft", "energy_above_hull_meV_per_atom": 0, "magnetic_order": "none"}, "notes_on_the_results": {"notes": ["ε∞ is 3.98 and ε₀ is 7.10, and 1/ε∞ − 1/ε₀, as a mean over directions, is 0.110. The longitudinal polar modes that screen most lie between 8 and 75 meV. One mean stands for them only roughly.", "Electrons, at the zone-boundary point k = (0.5, 0, 0): the conductivity mass is 2.3, and α uses ⟨√m⟩² = 2.9. Summed over the polar modes, α is 4.83, and with a mean phonon of 23 meV the length √(ħ/2mω) is 7.6 Å. The polaron is bound by 119 meV, and its mass is 24. With the band's anisotropy, the coupling is taken to add to the polaron's mass as α = 6.62 would in a round band. By direction and band, the masses run from about 1.0 to 12 or more, so one mass stands for them only roughly. The polaron's mass counts as no value, since at so strong a coupling it rises steeply with any error in α, and the carrier may trap itself.", "Holes, at the zone-boundary point k = (0.5, 0, 0): the conductivity mass is 2.7, and α uses ⟨√m⟩² = 3.4. Summed over the polar modes, α is 5.52, and with a mean phonon of 21 meV the length √(ħ/2mω) is 7.3 Å. The polaron is bound by 130 meV, and its mass is 47. With the band's anisotropy, the coupling is taken to add to the polaron's mass as α = 7.23 would in a round band. By direction and band, the masses run from about 1.5 to 18 or more, so one mass stands for them only roughly. The polaron's binding and mass are unsure, since so strongly coupled a carrier may well trap itself and hop, which a large polaron's model doesn't describe. None of these numbers for the holes counts as a value, since in r²SCAN+rVV10 another valley at a point near k = (0.46, 0.5, 0.03), or a flat stretch of the band, lies within 0.05 eV of their edge, and the model leaves that out."]}, "run_times": {"this_property": ["r²SCAN+rVV10 finite-difference Γ-point phonons with their ground state (15 atoms, 40 k-points): 2.7 min on 16 vCPUs (AMD EPYC).", "r²SCAN DFPT permittivity and Born charges with their ground state (15 atoms, 40 k-points, further k-points of its own for the field's response): 27 s on 16 vCPUs (AMD EPYC).", "r²SCAN+rVV10 single point with band energies, 5 runs (15 atoms, 24 k-points): from 6 s (bands at 15 k-points) to 14 s (bands at 189 k-points) on 16 vCPUs (AMD EPYC), summing to 45 s.", "Together these used 63 vCPU-minutes."]}}